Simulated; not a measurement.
{"formula": "YMo16O44", "space_group": "P1", "property": "electric field gradients and quadrupole couplings", "method": {"name": "r²SCAN+U (U = 2.7 eV on Mo)", "program": "dft", "known_error": "In our tests on 74 crystals, none a known magnet or with a U, 83 quadrupole couplings lay typically 10% from the measured ones, but small ones can be far off, and in four salts with nearly degenerate d orbitals Fe's Mössbauer splittings were mostly 1.6 to 3 times too large."}, "notes": ["The gradients are for atoms at rest. Vzz is the tensor's principal value of largest size. A coupling is the size of eQVzz/h, for the isotope's tabulated quadrupole moment Q (Stone, IAEA, INDC(NDS)-0833, 2021). A site's number counts its element's sites in the structure's order.", "The gradients are those of the magnetic state, whose order, uneven filling of the orbitals or slight distortion can give a site a gradient or an asymmetry that the structure's symmetry forbids. Where it makes a site's atoms differ, the largest is given. An NQR line leaves out the hyperfine field of that order, which would split it.", "The remaining notes are on the crystal's structure and ground state.", "The gap in r²SCAN+U may be too narrow, but a U on Mo or W can also open a gap in a crystal that is really a metal.", "r²SCAN+U can choose the wrong magnetic order, or give one to a crystal that really has none.", "With a U, an order of the d orbitals can distort a crystal far more than it really does."], "caution": "Some of these results are doubtful; see the notes after them.", "values": {"sites": {"Y": {"Vzz_1e21_V_per_m2": -0.85, "asymmetry": 0.7}, "Mo1": {"Vzz_1e21_V_per_m2": -5.48, "asymmetry": 0.24, "isotope": "95Mo", "quadrupole_coupling_size_MHz": 2.91, "highest_NQR_line_MHz": 0.864}, "Mo2": {"Vzz_1e21_V_per_m2": -4.24, "asymmetry": 1.0, "isotope": "95Mo", "quadrupole_coupling_size_MHz": 2.26, "highest_NQR_line_MHz": 0.597}, "Mo3": {"Vzz_1e21_V_per_m2": -3.33, "asymmetry": 0.43, "isotope": "95Mo", "quadrupole_coupling_size_MHz": 1.77, "highest_NQR_line_MHz": 0.514}, "Mo4": {"Vzz_1e21_V_per_m2": -2.5, "asymmetry": 0.7, "isotope": "95Mo", "quadrupole_coupling_size_MHz": 1.33, "highest_NQR_line_MHz": 0.369}, "Mo5": {"Vzz_1e21_V_per_m2": -6.64, "asymmetry": 0.29, "isotope": "95Mo", "quadrupole_coupling_size_MHz": 3.53, "highest_NQR_line_MHz": 1.04}, "Mo6": {"Vzz_1e21_V_per_m2": 2.89, "asymmetry": 0.62, "isotope": "95Mo", "quadrupole_coupling_size_MHz": 1.54, "highest_NQR_line_MHz": 0.433}, "Mo7": {"Vzz_1e21_V_per_m2": -2.01, "asymmetry": 0.42, "isotope": "95Mo", "quadrupole_coupling_size_MHz": 1.07, "highest_NQR_line_MHz": 0.31}, "Mo8": {"Vzz_1e21_V_per_m2": 2.44, "asymmetry": 0.99, "isotope": "95Mo", "quadrupole_coupling_size_MHz": 1.3, "highest_NQR_line_MHz": 0.344}, "Mo9": {"Vzz_1e21_V_per_m2": -2.56, "asymmetry": 0.95, "isotope": "95Mo", "quadrupole_coupling_size_MHz": 1.36, "highest_NQR_line_MHz": 0.363}, "Mo10": {"Vzz_1e21_V_per_m2": -1.96, "asymmetry": 0.24, "isotope": "95Mo", "quadrupole_coupling_size_MHz": 1.04, "highest_NQR_line_MHz": 0.309}, "Mo11": {"Vzz_1e21_V_per_m2": 2.77, "asymmetry": 0.63, "isotope": "95Mo", "quadrupole_coupling_size_MHz": 1.47, "highest_NQR_line_MHz": 0.415}, "Mo12": {"Vzz_1e21_V_per_m2": 6.58, "asymmetry": 0.29, "isotope": "95Mo", "quadrupole_coupling_size_MHz": 3.5, "highest_NQR_line_MHz": 1.03}, "Mo13": {"Vzz_1e21_V_per_m2": -2.64, "asymmetry": 0.71, "isotope": "95Mo", "quadrupole_coupling_size_MHz": 1.4, "highest_NQR_line_MHz": 0.39}, "Mo14": {"Vzz_1e21_V_per_m2": -2.14, "asymmetry": 0.95, "isotope": "95Mo", "quadrupole_coupling_size_MHz": 1.14, "highest_NQR_line_MHz": 0.304}, "Mo15": {"Vzz_1e21_V_per_m2": 8.28, "asymmetry": 0.16, "isotope": "95Mo", "quadrupole_coupling_size_MHz": 4.4, "highest_NQR_line_MHz": 1.31}, "Mo16": {"Vzz_1e21_V_per_m2": 5.71, "asymmetry": 0.61, "isotope": "95Mo", "quadrupole_coupling_size_MHz": 3.04, "highest_NQR_line_MHz": 0.857}, "O1": {"Vzz_1e21_V_per_m2": 2.03, "asymmetry": 0.11, "Vzz_axis": "at 16° to its shortest bond (to Mo)", "isotope": "17O", "quadrupole_coupling_size_MHz": 1.26, "highest_NQR_line_MHz": 0.376}, "O2": {"Vzz_1e21_V_per_m2": 2.56, "asymmetry": 0.21, "Vzz_axis": "at 17° to its shortest bond (to Mo)", "isotope": "17O", "quadrupole_coupling_size_MHz": 1.59, "highest_NQR_line_MHz": 0.472}, "O3": {"Vzz_1e21_V_per_m2": 4.76, "asymmetry": 0.08, "Vzz_axis": "towards a neighbouring Mo", "isotope": "17O", "quadrupole_coupling_size_MHz": 2.95, "highest_NQR_line_MHz": 0.882}, "O4": {"Vzz_1e21_V_per_m2": 2.38, "asymmetry": 0.1, "Vzz_axis": "towards a neighbouring Mo", "isotope": "17O", "quadrupole_coupling_size_MHz": 1.48, "highest_NQR_line_MHz": 0.442}, "O5": {"Vzz_1e21_V_per_m2": 2.26, "asymmetry": 0.4, "Vzz_axis": "towards a neighbouring Mo", "isotope": "17O", "quadrupole_coupling_size_MHz": 1.4, "highest_NQR_line_MHz": 0.407}, "O6": {"Vzz_1e21_V_per_m2": 2.66, "asymmetry": 0.19, "Vzz_axis": "towards a neighbouring Mo", "isotope": "17O", "quadrupole_coupling_size_MHz": 1.65, "highest_NQR_line_MHz": 0.49}, "O7": {"Vzz_1e21_V_per_m2": 4.52, "asymmetry": 0.08, "Vzz_axis": "at 20° to its shortest bond (to Mo)", "isotope": "17O", "quadrupole_coupling_size_MHz": 2.8, "highest_NQR_line_MHz": 0.838}, "O8": {"Vzz_1e21_V_per_m2": 3.94, "asymmetry": 0.42, "Vzz_axis": "at 12° to its shortest bond (to Mo)", "isotope": "17O", "quadrupole_coupling_size_MHz": 2.44, "highest_NQR_line_MHz": 0.708}, "O9": {"Vzz_1e21_V_per_m2": 3.45, "asymmetry": 0.48, "Vzz_axis": "towards a neighbouring Mo", "isotope": "17O", "quadrupole_coupling_size_MHz": 2.13, "highest_NQR_line_MHz": 0.615}, "O10": {"Vzz_1e21_V_per_m2": -2.65, "asymmetry": 0.25, "Vzz_axis": "at 76° to its shortest bond (to Mo)", "isotope": "17O", "quadrupole_coupling_size_MHz": 1.64, "highest_NQR_line_MHz": 0.487}, "O11": {"Vzz_1e21_V_per_m2": 4.22, "asymmetry": 0.47, "Vzz_axis": "towards a neighbouring Mo", "isotope": "17O", "quadrupole_coupling_size_MHz": 2.61, "highest_NQR_line_MHz": 0.754}, "O12": {"Vzz_1e21_V_per_m2": 4.46, "asymmetry": 0.19, "Vzz_axis": "at 19° to its shortest bond (to Mo)", "isotope": "17O", "quadrupole_coupling_size_MHz": 2.76, "highest_NQR_line_MHz": 0.823}, "O13": {"Vzz_1e21_V_per_m2": 2.33, "asymmetry": 0.4, "Vzz_axis": "towards a neighbouring Mo", "isotope": "17O", "quadrupole_coupling_size_MHz": 1.44, "highest_NQR_line_MHz": 0.421}, "O14": {"Vzz_1e21_V_per_m2": 3.84, "asymmetry": 0.32, "Vzz_axis": "towards a neighbouring Mo", "isotope": "17O", "quadrupole_coupling_size_MHz": 2.38, "highest_NQR_line_MHz": 0.699}, "O15": {"Vzz_1e21_V_per_m2": 4.5, "asymmetry": 0.38, "Vzz_axis": "towards a neighbouring Mo", "isotope": "17O", "quadrupole_coupling_size_MHz": 2.78, "highest_NQR_line_MHz": 0.813}, "O16": {"Vzz_1e21_V_per_m2": 4.27, "asymmetry": 0.42, "Vzz_axis": "towards a neighbouring Mo", "isotope": "17O", "quadrupole_coupling_size_MHz": 2.65, "highest_NQR_line_MHz": 0.769}, "O17": {"Vzz_1e21_V_per_m2": -2.4, "asymmetry": 0.46, "Vzz_axis": "at 78° to its shortest bond (to Mo)", "isotope": "17O", "quadrupole_coupling_size_MHz": 1.49, "highest_NQR_line_MHz": 0.429}, "O18": {"Vzz_1e21_V_per_m2": 4.69, "asymmetry": 0.3, "Vzz_axis": "towards a neighbouring Mo", "isotope": "17O", "quadrupole_coupling_size_MHz": 2.9, "highest_NQR_line_MHz": 0.856}, "O19": {"Vzz_1e21_V_per_m2": 3.88, "asymmetry": 0.26, "Vzz_axis": "at 14° to its shortest bond (to Mo)", "isotope": "17O", "quadrupole_coupling_size_MHz": 2.4, "highest_NQR_line_MHz": 0.711}, "O20": {"Vzz_1e21_V_per_m2": 4.13, "asymmetry": 0.08, "Vzz_axis": "at 19° to its shortest bond (to Mo)", "isotope": "17O", "quadrupole_coupling_size_MHz": 2.55, "highest_NQR_line_MHz": 0.765}, "O21": {"Vzz_1e21_V_per_m2": 4.3, "asymmetry": 0.39, "Vzz_axis": "towards a neighbouring Mo", "isotope": "17O", "quadrupole_coupling_size_MHz": 2.66, "highest_NQR_line_MHz": 0.778}, "O22": {"Vzz_1e21_V_per_m2": 3.99, "asymmetry": 0.56, "Vzz_axis": "towards a neighbouring Mo", "isotope": "17O", "quadrupole_coupling_size_MHz": 2.47, "highest_NQR_line_MHz": 0.704}, "O23": {"Vzz_1e21_V_per_m2": 4.37, "asymmetry": 0.19, "Vzz_axis": "at 15° to its shortest bond (to Mo)", "isotope": "17O", "quadrupole_coupling_size_MHz": 2.7, "highest_NQR_line_MHz": 0.806}, "O24": {"Vzz_1e21_V_per_m2": 3.72, "asymmetry": 0.37, "Vzz_axis": "at 13° to its shortest bond (to Mo)", "isotope": "17O", "quadrupole_coupling_size_MHz": 2.3, "highest_NQR_line_MHz": 0.674}, "O25": {"Vzz_1e21_V_per_m2": 4.33, "asymmetry": 0.37, "Vzz_axis": "towards a neighbouring Mo", "isotope": "17O", "quadrupole_coupling_size_MHz": 2.68, "highest_NQR_line_MHz": 0.783}, "O26": {"Vzz_1e21_V_per_m2": 4.12, "asymmetry": 0.46, "Vzz_axis": "towards a neighbouring Mo", "isotope": "17O", "quadrupole_coupling_size_MHz": 2.55, "highest_NQR_line_MHz": 0.737}, "O27": {"Vzz_1e21_V_per_m2": 4.13, "asymmetry": 0.14, "Vzz_axis": "at 19° to its shortest bond (to Mo)", "isotope": "17O", "quadrupole_coupling_size_MHz": 2.56, "highest_NQR_line_MHz": 0.764}, "O28": {"Vzz_1e21_V_per_m2": 3.79, "asymmetry": 0.29, "Vzz_axis": "at 14° to its shortest bond (to Mo)", "isotope": "17O", "quadrupole_coupling_size_MHz": 2.35, "highest_NQR_line_MHz": 0.693}, "O29": {"Vzz_1e21_V_per_m2": 4.13, "asymmetry": 0.37, "Vzz_axis": "towards a neighbouring Mo", "isotope": "17O", "quadrupole_coupling_size_MHz": 2.56, "highest_NQR_line_MHz": 0.749}, "O30": {"Vzz_1e21_V_per_m2": 1.74, "asymmetry": 0.69, "Vzz_axis": "at 19° to its shortest bond (to Mo)", "isotope": "17O", "quadrupole_coupling_size_MHz": 1.08, "highest_NQR_line_MHz": 0.3}, "O31": {"Vzz_1e21_V_per_m2": 4.14, "asymmetry": 0.43, "Vzz_axis": "towards a neighbouring Mo", "isotope": "17O", "quadrupole_coupling_size_MHz": 2.56, "highest_NQR_line_MHz": 0.743}, "O32": {"Vzz_1e21_V_per_m2": 4.16, "asymmetry": 0.37, "Vzz_axis": "towards a neighbouring Mo", "isotope": "17O", "quadrupole_coupling_size_MHz": 2.58, "highest_NQR_line_MHz": 0.753}, "O33": {"Vzz_1e21_V_per_m2": 4.69, "asymmetry": 0.03, "Vzz_axis": "towards a neighbouring Mo", "isotope": "17O", "quadrupole_coupling_size_MHz": 2.9, "highest_NQR_line_MHz": 0.87}, "O34": {"Vzz_1e21_V_per_m2": 2.49, "asymmetry": 0.15, "Vzz_axis": "towards a neighbouring Mo", "isotope": "17O", "quadrupole_coupling_size_MHz": 1.54, "highest_NQR_line_MHz": 0.461}, "O35": {"Vzz_1e21_V_per_m2": 4.04, "asymmetry": 0.07, "Vzz_axis": "at 18° to its shortest bond (to Mo)", "isotope": "17O", "quadrupole_coupling_size_MHz": 2.5, "highest_NQR_line_MHz": 0.749}, "O36": {"Vzz_1e21_V_per_m2": 4.16, "asymmetry": 0.39, "Vzz_axis": "towards a neighbouring Mo", "isotope": "17O", "quadrupole_coupling_size_MHz": 2.58, "highest_NQR_line_MHz": 0.751}, "O37": {"Vzz_1e21_V_per_m2": 1.73, "asymmetry": 0.35, "Vzz_axis": "at 21° to its shortest bond (to Mo)", "isotope": "17O", "quadrupole_coupling_size_MHz": 1.07, "highest_NQR_line_MHz": 0.313}, "O38": {"Vzz_1e21_V_per_m2": 4.68, "asymmetry": 0.1, "Vzz_axis": "towards a neighbouring Mo", "isotope": "17O", "quadrupole_coupling_size_MHz": 2.9, "highest_NQR_line_MHz": 0.868}, "O39": {"Vzz_1e21_V_per_m2": 3.88, "asymmetry": 0.27, "Vzz_axis": "at 13° to its shortest bond (to Mo)", "isotope": "17O", "quadrupole_coupling_size_MHz": 2.4, "highest_NQR_line_MHz": 0.711}, "O40": {"Vzz_1e21_V_per_m2": 4.0, "asymmetry": 0.11, "Vzz_axis": "at 19° to its shortest bond (to Mo)", "isotope": "17O", "quadrupole_coupling_size_MHz": 2.47, "highest_NQR_line_MHz": 0.741}, "O41": {"Vzz_1e21_V_per_m2": 2.78, "asymmetry": 0.07, "Vzz_axis": "towards a neighbouring Mo", "isotope": "17O", "quadrupole_coupling_size_MHz": 1.72, "highest_NQR_line_MHz": 0.515}, "O42": {"Vzz_1e21_V_per_m2": 2.4, "asymmetry": 0.13, "Vzz_axis": "towards a neighbouring Mo", "isotope": "17O", "quadrupole_coupling_size_MHz": 1.48, "highest_NQR_line_MHz": 0.444}, "O43": {"Vzz_1e21_V_per_m2": 2.39, "asymmetry": 0.23, "Vzz_axis": "towards a neighbouring Mo", "isotope": "17O", "quadrupole_coupling_size_MHz": 1.48, "highest_NQR_line_MHz": 0.439}, "O44": {"Vzz_1e21_V_per_m2": 4.83, "asymmetry": 0.19, "Vzz_axis": "towards a neighbouring Mo", "isotope": "17O", "quadrupole_coupling_size_MHz": 2.99, "highest_NQR_line_MHz": 0.89}}}, "structure": {"cell": {"a": 10.884, "b": 10.9, "c": 11.18, "alpha": 90.25, "beta": 118.83, "gamma": 119.95}, "sites": [["Y", "1a", 0, 0, 0], ["Mo", "1a", 0.1989, 0.3421, 0.625], ["Mo", "1a", 0.2303, 0.5761, 0.3822], ["Mo", "1a", 0.2544, 0.6285, 0.8704], ["Mo", "1a", 0.2725, 0.8376, 0.1505], ["Mo", "1a", 0.2786, 0.8586, 0.624], ["Mo", "1a", 0.2844, 0.1231, 0.8527], ["Mo", "1a", 0.2998, 0.1494, 0.4424], ["Mo", "1a", 0.313, 0.4349, 0.147], ["Mo", "1a", 0.6917, 0.57, 0.8525], ["Mo", "1a", 0.7057, 0.8534, 0.5582], ["Mo", "1a", 0.7222, 0.881, 0.1492], ["Mo", "1a", 0.7257, 0.1485, 0.3772], ["Mo", "1a", 0.7337, 0.163, 0.8497], ["Mo", "1a", 0.7545, 0.3763, 0.1284], ["Mo", "1a", 0.778, 0.4286, 0.6245], ["Mo", "1a", 0.8041, 0.655, 0.3771], ["O", "1a", 0.0009, 0.5258, 0.7486], ["O", "1a", 0.0077, 0.4795, 0.2538], ["O", "1a", 0.0436, 0.7697, 0.5039], ["O", "1a", 0.0922, 0.8396, 0.084], ["O", "1a", 0.1709, 0.0074, 0.9196], ["O", "1a", 0.1756, 0.0885, 0.255], ["O", "1a", 0.1755, 0.1994, 0.7428], ["O", "1a", 0.2048, 0.1983, 0.5082], ["O", "1a", 0.2265, 0.4622, 0.4958], ["O", "1a", 0.2312, 0.4787, 0.7439], ["O", "1a", 0.2325, 0.4971, 0.0002], ["O", "1a", 0.2407, 0.4457, 0.2579], ["O", "1a", 0.2457, 0.2525, 0.0832], ["O", "1a", 0.2607, 0.7227, 0.4917], ["O", "1a", 0.2709, 0.7125, 0.2519], ["O", "1a", 0.2778, 0.7786, 0.006], ["O", "1a", 0.279, 0.7568, 0.7466], ["O", "1a", 0.3058, 0.022, 0.7478], ["O", "1a", 0.3152, 0.0048, 0.5051], ["O", "1a", 0.4584, 0.0208, 0.2623], ["O", "1a", 0.4657, 0.4451, 0.7507], ["O", "1a", 0.4921, 0.269, 0.9966], ["O", "1a", 0.4982, 0.6936, 0.4954], ["O", "1a", 0.5058, 0.3086, 0.507], ["O", "1a", 0.5149, 0.7348, 0.0021], ["O", "1a", 0.5381, 0.5559, 0.2498], ["O", "1a", 0.545, 0.9804, 0.7377], ["O", "1a", 0.6896, 0.997, 0.4959], ["O", "1a", 0.6973, 0.9791, 0.2523], ["O", "1a", 0.728, 0.2453, 0.2514], ["O", "1a", 0.7294, 0.2231, 0.9942], ["O", "1a", 0.7353, 0.2877, 0.7489], ["O", "1a", 0.7427, 0.2788, 0.5026], ["O", "1a", 0.7595, 0.7526, 0.9203], ["O", "1a", 0.764, 0.5667, 0.741], ["O", "1a", 0.7757, 0.5062, 0.9963], ["O", "1a", 0.7769, 0.5273, 0.2535], ["O", "1a", 0.7766, 0.541, 0.4988], ["O", "1a", 0.7989, 0.8062, 0.49], ["O", "1a", 0.8285, 0.8041, 0.2585], ["O", "1a", 0.8337, 0.9152, 0.7461], ["O", "1a", 0.8404, 0, 0.086], ["O", "1a", 0.9147, 0.1617, 0.9162], ["O", "1a", 0.9625, 0.2334, 0.4985]], "relaxed_in": "r²SCAN+U (U = 2.7 eV on Mo)", "starting_structure": "a calculated one from the Materials Cloud three-dimensional crystals database, as copied in the data set Massive Atomic Diversity"}, "ground_state": {"method": "r²SCAN+U", "program": "dft", "energy_above_hull_meV_per_atom": 3, "magnetic_order": "ferrimagnetic"}, "notes_on_the_results": {"notes": ["By Löwdin's projections, O18's p orbital along the axis of Vzz holds 1.53 electrons, and the two across it 1.67 each on average; O3's p orbital along the axis of Vzz holds 1.53 electrons, and the two across it 1.66 each on average; O44's p orbital along the axis of Vzz holds 1.53 electrons, and the two across it 1.66 each on average. These counts move charge from anions to cations, so they compare only between sites with like neighbours, and to about 0.03 electron. In our tests an imbalance of under 0.2 electron followed the gradient poorly.", "Where the asymmetry is near 1, Vzz's sign and axis say little.", "The remaining notes are on the crystal's structure and ground state.", "The crystal's relaxation began in space group R-3 with 61 atoms in the primitive cell, and didn't keep that symmetry.", "The electrons with a U may settle in several states, and this is the lowest that a search found in this cell."]}, "run_times": {"this_property": ["r²SCAN+U single point with electric field gradients (61 atoms, 48 k-points, spin-polarised): 6.0 min on 16 vCPUs (AMD EPYC).", "r²SCAN+U single point (61 atoms, 48 k-points, spin-polarised): 9.7 min on 16 vCPUs (AMD EPYC).", "Together these used 4.2 vCPU-hours."]}}